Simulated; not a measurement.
{"formula": "Na4U3TiN8", "space_group": "C2", "property": "altermagnetism and spin splitting", "method": {"name": "r²SCAN", "program": "dft", "known_error": "Its classing of a given order agreed with a second analysis for all 137 antiferromagnets in our tests, so it is as sure as the calculated order and structure."}, "notes": ["These values belong to the calculated collinear order, which may well not be the real one, and another order would have others.", "The values leave out spin–orbit coupling.", "The remaining notes are on the crystal's structure and ground state.", "A partly filled 5f shell has several states in r²SCAN, and a calculation can end in one that is up to 0.1 eV per atom above the lowest, with another gap and another ranking of the magnetic orders. An order of the 5f electrons can distort a crystal far more here than it really does: in our tests it strained a cubic one by 3.5%. In our tests against measurement, r²SCAN bound U₂N₃ too strongly, by 0.12 to 0.15 eV per atom, though it had UN's formation energy right.", "The moments on uranium are the spins alone, without the orbital moment, which opposes the spin and is usually as large or larger. The real moments on uranium, and their order, may be quite different, or they may vanish.", "r²SCAN puts the filled 5f levels of uranium too high and the empty ones too low, so the real gap may be much wider than r²SCAN's.", "The ground state's two gaps alone don't show whether spin–orbit coupling has inverted the bands.", "With spin–orbit coupling a gap in r²SCAN is usually too narrow, unless the bands are inverted, so it needn't be nearer the real one than the gap without.", "r²SCAN can choose the wrong magnetic order, or give one to a crystal that really has none."], "structure": {"cell": {"a": 11.772, "b": 6.797, "c": 6.86, "beta": 125.05}, "sites": [["Na", "2a", 0, 0, 0], ["Na", "2a", 0, 0.498, 0], ["Na", "4c", 0.247, 0.2543, 0.9964], ["U", "2b", 0, 0.0052, 0.5], ["U", "4c", 0.2481, 0.2522, 0.4969], ["Ti", "2b", 0, 0.5231, 0.5], ["N", "4c", 0.0159, 0.7439, 0.318], ["N", "4c", 0.0203, 0.24, 0.3097], ["N", "4c", 0.2211, 0.5034, 0.6805], ["N", "4c", 0.2266, 0.0044, 0.6907]], "relaxed_in": "r²SCAN", "starting_structure": "a calculated one from the Alexandria database"}, "values": {"is_altermagnet": false, "largest_spin_moment_within_a_sphere_μB": 0.84}, "ground_state": {"method": "r²SCAN", "program": "dft", "energy_above_hull_meV_per_atom": 32, "magnetic_order": "antiferromagnetic", "kind_of_order_is_decided_in_this_method": false}, "notes_on_the_results": {"notes": ["In the calculated order, spins are opposed in all of the U2–U2 pairs at 3.40 Å. An element's sites are numbered as they come in the structure. The real crystal's pattern can be another.", "It isn't an altermagnet, since a translation takes one spin's atoms to the other's, which makes the two spins' bands the same at every k-point. None of the orders that were searched is one.", "The remaining notes are on the crystal's structure and ground state.", "The crystal's relaxation began in space group R-3m with 16 atoms in the primitive cell, and didn't keep that symmetry.", "Against the structure on which the magnetic orders were first compared, the lowest one's relaxation shifts atoms by up to 0.15 Å."]}}